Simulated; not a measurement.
{"film": "amorphous SnO₂", "defect": "an oxygen vacancy", "series": "Oxygen vacancies in amorphous SnO₂, from site to site", "method": "Plane-wave PAW DFT in our DFT code, at the one k-point (¼, ¼, ¼) and at the film's own fixed lattice. r²SCAN found the structures, with the middle of a smooth cutoff at 330 eV in the searches and then at 540 eV. HSE06, DD-PBE0 and HISS are single points at those structures, at 510 eV. DD-PBE0 has 1/ε∞ = 0.259 of exact exchange, by the film's calculated ε∞, and HISS is a double range-separated hybrid. An even number of electrons was relaxed without spin, and then tested for a lower magnetic state in r²SCAN, but in the hybrids only at saddles with a narrow gap. \"HSE06, relaxed\" is no single point, but has each structure converged again in HSE06. At each charge DFT relaxed starting structures about the site, and for a full shell that stayed there a learned potential proposed more. The lowest form at the site was taken, which needn't be the lowest in the cell. Where hops were searched, it then settled, step by step, into any lower minimum that it reaches with its electrons kept, either over less than 0.2 eV or, if that minimum is no hop away, by a way no higher than its lowest hop. Values are for the settled form unless they say otherwise. A vacancy lies at that O site of the perfect film which is left over when all O are matched to those by the least movement, so it can move while trapped electrons stay on some of the same metals. An ionised one often settles at another site, and its main level then includes that move. Annealing, which wasn't done, would let an ionised one find lower sites and the glass close up further about it, and so raise its levels. Where no other start held two electrons, some moved metals or an O by 1 to 3 Å to make room for them, and how fast such a form arises is unknown. A formation energy has the Fermi level at the conduction edge, counts O from ½O₂ and H from ½H₂ at rest, and has Kumagai and Oba's correction for a charge's images. A level (q/q′) is the Fermi level at which those charges tie. Levels are counted from the same method's conduction edge in the perfect cell, with its atoms at rest, so a negative one is in the gap and a positive one in the band. That edge is at Γ, from a 2×2×2 mesh. Electrons that spread over more than a quarter of the atoms are the band's, and give no value. Atoms' shares and charges, lengths and harmonic wavenumbers are r²SCAN's. A free energy adds the ideal gas and three modes for each atom that comes or goes, and no other change in the film's vibrations or edges. To see whether the glass itself had relaxed, each full shell's form was undone, with any missing O put back in the best of up to 25 holes. A form one hop away wasn't, and may include such a gain. It's the end of one of the lowest few hops, and others may end lower. A metal counts as bonded to O and to H within 2.6 and 2.35 Å for Sn. A bond to O is broken or made if it passes that by 0.15 Å on both sides. Coordinates are in Å from the O, the vacant site, the H or the middle of two H.", "film's_making": "The film is modelled by 6 cubic and periodic cells of 156 atoms, with no surface and no hydrogen of their own. They're fully oxidised (Sn at +4), so no cation dopes them, and they have no carriers. A learned potential cooled each from a melt, at 30 K/ps from 1,900 to 700 K, at no pressure. r²SCAN relaxed the cells to zero pressure, though a cube keeps a shear stress, mostly of 1 to 2 GPa, and aged them: it put a vacancy (neutral, and +2) or a proton at each O, or a hydride beside each metal atom, relaxed, undid that and relaxed again, and kept forms that were over 0.04 eV lower with no O–O or metal–metal bond. A wider search can still find lower ones. A sputtered or ALD film isn't made so, and its structure may differ.", "known_errors": "A random sample of defects was repeated, across some tens of amorphous oxides of In or Sn with various other cations. At the same structures, 34 r²SCAN levels differed in VASP by 0.03 eV, and 70 formation energies by 0.05 (root mean squares; 2 and 4% of the gap). From each method's conduction edge, 136 levels lay on average 0.53 eV higher in r²SCAN than in the RPA with G₀W₀'s edge, and 0.38 higher in HSE06 (20 and 14% of G₀W₀'s gap). DD-PBE0's and HISS's differed from the RPA's by 2 and 4% of it (root mean squares), though their gaps are 19 and 23% wider. None of those was a one-electron level, or that of a hydroxyl's own search. The following tests are of the same methods in amorphous In–Ga–Zn oxides, and not in this film. At 34 sites r²SCAN's search was repeated with twice the effort and another seed. Of their 60 forms, 49 kept their energy within 0.05 eV. Seven came out lower, by up to 0.4 eV (about 30% of r²SCAN's gap), and four higher, by up to 0.75. Forms in five compositions were relaxed again in cells eight times as large, in r²SCAN at the lower cutoff and with no new search. Some bare vacancies then gave their electrons to the band, and fell by 0.4 to 1.5 eV (30% of r²SCAN's gap or more), so the small cell can hold forms that a film wouldn't. They were all three neutral ones whose filled level lay within 0.3 eV of the conduction edge, three of 13 from there to 0.7, and seven of nine at +1 within 0.6, but none of 13 deeper forms. With electrons kept at the defect, 39 levels moved by 0.05 eV (root mean square; 4% of that gap), and 81 formation energies by 0.06, but 20 others, in which more than five atoms move over 0.5 Å, by 0.18 (15%). Where the ionised vacancy barely stays at its site, how far it settles depends on the search. ", "lab_check": "Nothing that this method gives for defects in this film has been checked against measurements. Against six measured amorphous oxides with Sn or Mg, HSE06's gaps were on average 31% too narrow, and HISS's and DD-PBE0's 12 and 15% off (root mean squares). What follows is of the same method in oxides of In, Ga and Zn alone. We found no measured thermodynamic level or formation energy of this defect in an amorphous film, so those and their trends with composition are unchecked. In crystalline ZnO, each method makes the vacancy deep, with no stable +1 charge, as is observed. Its filled level's depth there was 32% (1.0 eV) less than its absorption peak's energy in HSE06, which misses our bar of 0.8 eV, and 9 to 11% less in DD-PBE0 and HISS. With no bar set, 53 neutral vacancies' filled levels in amorphous InGaZnO₄ were compared with the mean optical depths of states in two sorts of transistor, which were put down to vacancies only by comparison with DFT. On average HSE06's were 17 and 31% too shallow, DD-PBE0's 36 and 13% too deep, and HISS's within 15%. HSE06's gap of amorphous InGaZnO₄ is 21% under measured ones, and DD-PBE0's and HISS's are 8 to 9% over.", "cell": {"atoms": "Sn52 O104", "side_Å": 12.75, "film's_density_g/cm³": 6.41}, "site": "cell 6, site 119 (Sn3), an O that was chosen at random, apart from its cell's others, but its defect then led to a lower form of the cell, in which it needn't be a typical one", "that_O_in_the_perfect_film": {"its_metals_(and_how_many_O_each_has)": "Sn at 2.07 Å (5 O), Sn at 2.10 Å (5 O), Sn at 2.15 Å (6 O)", "Bader_charge_e": -1.25, "electron's_potential_energy_over_the_mean_at_O_eV": -0.4, "atoms_within_3.5_Å_xyz": "O 0.00 0.00 0.00; Sn -1.72 0.85 -0.76; Sn 1.21 0.39 1.67; Sn 1.28 0.55 -1.63; O 1.71 1.80 0.02; O 0.09 -1.21 -2.35; O -0.43 1.69 -2.09; O -2.61 0.19 0.90; O -0.05 0.30 3.17; O 2.65 -0.92 1.78; O 2.95 -0.43 -1.48"}, "cell's_gap_eV": {"r²SCAN": 0.88, "HSE06": 1.91, "DD-PBE0": 2.7, "HISS": 2.91, "HSE06, relaxed": 1.98}, "calculated_static_permittivity_in_the_correction": 13.4, "charges": [{"charge": "+2", "starting_structures": "24, of which 7 went to another place or bonding", "has_settled_at_another_O_site": {"its_metals_(and_how_many_O_each_has)": "Sn at 2.00 Å (6 O), Sn at 2.03 Å (6 O), Sn at 2.17 Å (6 O)", "Bader_charge_e": -1.3, "electron's_potential_energy_over_the_mean_at_O_eV": 0.16}, "from_the_chosen_site_Å": 8.43, "film's_change": {"furthest_move": "O by 2.65 Å", "move_over_0.5_Å": "5 O", "bonds_broken": "7 Sn–O", "bonds_made": "7 Sn–O"}, "atoms_within_3.5_Å_xyz": "O 1.62 0.88 0.63; O -1.84 -0.73 0.43; Sn -1.64 0.77 -1.04; Sn -0.47 -1.39 1.66; Sn 2.22 -0.03 -1.09; O -0.35 2.36 -0.83; O 1.13 -1.47 -1.87; O 0.56 -2.57 0.41; O -1.25 -0.47 -2.49; Sn 0.95 2.97 0.65; O 1.34 -1.26 2.63; O 1.50 0.92 -2.70; O -2.65 1.67 0.80; O -0.22 2.42 2.25; O -0.95 -0.13 3.18; O 3.13 -1.29 0.31", "formation_energy_eV": {"r²SCAN": 2.1, "HSE06": 2.04, "DD-PBE0": 2.75, "HISS": 3.02, "HSE06, relaxed": 2.12}, "of_which_the_images'_correction_in_r²SCAN_eV": 0.39, "a_lower_form_one_hop_away": {"hop": "the vacancy moves", "barrier_in_r²SCAN_eV": 0.36, "formation_energy_eV": {"r²SCAN": 1.42, "HSE06": 1.52, "DD-PBE0": 2.23, "HISS": 2.64, "HSE06, relaxed": 1.6}}, "formation_energy_at_the_chosen_site,_before_it_settles_eV": {"r²SCAN": 2.96, "HSE06": 3.08, "DD-PBE0": 3.8, "HISS": 4.25, "HSE06, relaxed": 3.14}}, {"charge": "+1", "starting_structures": "5, of which 1 gave electrons to the conduction band", "trapped_electrons": {"of_the_highest_filled_level": "Sn with 4 O has 16% (and gains 0.32 e)"}, "film's_change": {"furthest_move": "O by 0.72 Å", "move_over_0.5_Å": "2 O and 1 Sn", "bonds_broken": "1 Sn–O", "bonds_made": "1 Sn–O"}, "trapped_electrons'_Kohn–Sham_level_eV": {"r²SCAN": -0.12, "HSE06": -0.38, "DD-PBE0": -1.02, "HISS": -0.62, "HSE06, relaxed": -0.63}, "formation_energy_eV": {"r²SCAN": 3.01, "HSE06": 3.08, "DD-PBE0": 3.5, "HISS": 4.1, "HSE06, relaxed": 3.1}, "of_which_the_images'_correction_in_r²SCAN_eV": 0.1}, {"charge": "0", "starting_structures": "27, of which 1 gave electrons to the conduction band", "trapped_electrons": {"of_the_highest_filled_level": "Sn with 3 O has 37% (and gains 1.03 e)"}, "has_settled_at_another_O_site": {"its_metals_(and_how_many_O_each_has)": "Sn at 1.97 Å (5 O), Sn at 2.11 Å (6 O), Sn at 2.23 Å (5 O)", "Bader_charge_e": -1.28, "electron's_potential_energy_over_the_mean_at_O_eV": -0.35}, "from_the_chosen_site_Å": 2.49, "film's_change": {"furthest_move": "O by 2.06 Å", "move_over_0.5_Å": "4 O and 1 Sn", "bonds_broken": "1 Sn–O", "bonds_made": "2 Sn–O"}, "atoms_within_3.5_Å_xyz": "Sn 0.05 1.66 0.61; O -1.53 -1.38 0.08; Sn -0.47 -1.29 -1.74; O 0.15 -0.12 2.56; Sn -0.83 -1.71 2.01; O 1.24 -2.13 -1.47; O -2.11 -0.04 -2.10; O 0.39 0.08 -3.05; O 1.99 2.35 0.87; O 1.40 2.52 -1.77; O -0.50 2.29 2.54", "trapped_electrons'_Kohn–Sham_level_eV": {"r²SCAN": -0.68, "HSE06": -1.24, "DD-PBE0": -1.97, "HISS": -1.78, "HSE06, relaxed": -1.31}, "formation_energy_eV": {"r²SCAN": 2.02, "HSE06": 1.83, "DD-PBE0": 1.85, "HISS": 2.17, "HSE06, relaxed": 1.84}, "formation_energy_at_the_chosen_site,_before_it_settles_eV": {"r²SCAN": 3.1, "HSE06": 3.01, "DD-PBE0": 3.09, "HISS": 3.71, "HSE06, relaxed": 2.97}}], "level_(+2/0)_from_the_conduction_edge_eV": {"r²SCAN": -0.04, "HSE06": -0.1, "DD-PBE0": -0.45, "HISS": -0.43, "HSE06, relaxed": -0.14}, "that_level_with_the_lower_forms_one_hop_away_eV": {"r²SCAN": 0.3, "HSE06": 0.16, "DD-PBE0": -0.19, "HISS": -0.23, "HSE06, relaxed": 0.12}, "stable_charge_at_the_conduction_edge,_before_any_hop": {"r²SCAN": "0", "HSE06": "0", "DD-PBE0": "0", "HISS": "0", "HSE06, relaxed": "0"}, "those_methods_agree_on_it": true, "levels_with_every_charge_at_the_chosen_site_eV": {"(+2/0)": {"r²SCAN": 0.07, "HSE06": -0.03, "DD-PBE0": -0.35, "HISS": -0.27, "HSE06, relaxed": -0.08}, "(+2/+1)": {"r²SCAN": 0.04, "HSE06": 0.0, "DD-PBE0": -0.3, "HISS": -0.15, "HSE06, relaxed": -0.04}, "(+1/0)": {"r²SCAN": 0.09, "HSE06": -0.07, "DD-PBE0": -0.41, "HISS": -0.38, "HSE06, relaxed": -0.13}}, "correlation_energy_U_there,_the_second_electron's_level_less_the_first's_eV": {"r²SCAN": 0.05, "HSE06": -0.07, "DD-PBE0": -0.1, "HISS": -0.23, "HSE06, relaxed": -0.09}, "notes": ["Adding this defect and undoing it lowered the cell by 0.44 eV in r²SCAN, so the search began again from the lower cell, in which the chosen O may have moved, and all values are counted from that.", "At charge +1, in r²SCAN and HSE06, the highest filled level lies over the conduction edge or within 0.6 eV of it, so in a larger cell the band may take its electrons.", "In r²SCAN, HSE06 and relaxed HSE06, the other charge is the stable one after that hop."], "note_on_the_runs": "A run of rough relaxations has up to four, with the time of all and the steps of the longest.", "run_times": ["rough r²SCAN relaxations of a search, in our DFT code, 62 runs (155 to 156 atoms): 63 to 2,565 s each on 4 vCPUs (AMD EPYC, AMD EPYC 9755, Intel Xeon).", "relaxations with a learned potential, and not DFT, 3 runs (155 atoms): 6 to 8 s each on one shared H100.", "r²SCAN relaxation and single point, in our DFT code, 7 runs (155 to 156 atoms): 134 to 828 s each on 8 vCPUs (AMD EPYC, Intel Xeon).", "single points in HSE06, DD-PBE0, HISS, with the search for lower states, in our DFT code, 6 runs (155 to 156 atoms): 34 to 141 s each on one H100.", "HSE06 relaxation and single point, in our DFT code, 6 runs (155 to 156 atoms): 22 to 59 s each on one H100.", "the molecule O₂ in each method, in our DFT code (2 atoms): 82 s on one H200.", "r²SCAN force constants by finite differences, in our DFT code (156 atoms): 171 s on 8 vCPUs (AMD EPYC).", "single points in r²SCAN, HSE06, DD-PBE0, HISS, with the search for lower states, in our DFT code (156 atoms): 117 s on one H100.", "single points in HSE06, with the search for lower states, in our DFT code (156 atoms): 43 s on one H100."]}